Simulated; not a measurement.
{"material": "amorphous Si₇₉Sr₁₆Mg₅ oxynitride with 54% N", "nominal_atomic_percent": {"Mg": 2.08, "N": 31.59, "O": 26.91, "Si": 32.79, "Sr": 6.64}, "how_its_cells_were_made": "The learned potential PET-MAD-S 1.6 cooled 6 melts of about 101 atoms (starting temperature 3800 to 4300 K) at 84 to 94 K/ps, with its pressure corrected to DFT's, to 45% of their starting temperature, and then to 300 K in a few ps. VASP, in r²SCAN+rVV10 without spin, then relaxed each glass's atoms and volume at 0 K. Springs kept the hot anions from pairing. So fast a quench leaves more disorder than a real glass has, and the composition may really crystallise or unmix.", "cell": "Number 2 of 6. One cell's values scatter about the glass's.", "atoms_in_the_cell": {"Mg": 2, "N": 32, "O": 27, "Si": 33, "Sr": 7}, "structure": {"method": "A learned potential's quench, last relaxed in r²SCAN+rVV10 by our DFT code.", "cubic_cell_side_angstrom": 11.018, "positions_angstrom": {"Mg": [[6.7, 5.99, 2.59], [10.74, 10.87, 2.94]], "N": [[0.91, 3.87, 6.17], [6.13, 5.08, 4.45], [4.84, 6.08, 6.72], [4.53, 8.93, 6.65], [2.64, 10.44, 8.2], [10.02, 2.71, 4.44], [9.41, 3.86, 2.31], [8.37, 6.21, 9.18], [9.04, 0.83, 2.36], [10.42, 10.38, 4.82], [5.82, 7.76, 2.11], [0.99, 4.13, 3.03], [7.66, 2.76, 0.56], [9.44, 3.9, 10.22], [3.23, 4.81, 4.63], [2.39, 9.73, 10.75], [3.78, 7.41, 0.18], [2.99, 2.49, 1.74], [2.14, 9.73, 5.4], [7.7, 5.56, 0.84], [10.19, 5.51, 4.85], [0.13, 5.77, 8.12], [2.81, 7.52, 8.33], [7.32, 2.52, 3.47], [9.24, 4.39, 7.27], [5.46, 3.56, 2.2], [5.48, 1.15, 10.25], [3.12, 5.35, 1.91], [9.6, 0.87, 10.43], [0.99, 7.75, 1.14], [1.95, 2.22, 4.59], [9.84, 7.69, 2.98]], "O": [[4.19, 7.11, 4.2], [5.24, 2.48, 4.97], [6.65, 10.43, 5.76], [7.66, 2.24, 8.92], [0.77, 8.19, 9.26], [5.67, 2.0, 7.53], [1.89, 5.74, 10.19], [7.62, 10.45, 0.47], [8.71, 0.37, 6.88], [4.02, 0.47, 6.05], [6.55, 7.54, 10.51], [3.24, 8.9, 2.32], [5.92, 0.8, 1.8], [5.2, 9.67, 0.29], [1.36, 6.68, 3.73], [0.97, 1.13, 2.44], [10.09, 9.82, 1.28], [8.2, 8.82, 7.4], [9.26, 7.74, 0.24], [6.77, 10.75, 8.4], [10.97, 1.45, 6.63], [4.13, 4.49, 10.94], [3.44, 3.04, 6.77], [6.75, 8.0, 5.0], [5.01, 9.57, 3.98], [0.01, 7.83, 5.56], [10.95, 9.89, 7.19]], "Si": [[9.57, 5.06, 8.83], [4.54, 8.23, 3.09], [4.05, 7.42, 7.24], [4.66, 5.76, 5.06], [8.75, 2.28, 10.22], [5.35, 8.05, 0.49], [10.44, 8.1, 1.44], [0.41, 2.4, 5.4], [2.47, 3.61, 5.56], [8.03, 6.78, 10.72], [10.22, 0.05, 6.33], [10.42, 4.27, 3.64], [6.32, 1.22, 8.85], [0.56, 9.35, 5.66], [8.98, 2.33, 3.07], [10.7, 4.97, 6.58], [6.61, 2.3, 1.85], [7.57, 10.22, 7.1], [2.43, 8.5, 0.85], [3.91, 3.85, 1.52], [6.06, 0.0, 0.34], [2.23, 9.14, 9.17], [9.12, 0.13, 0.83], [8.69, 4.2, 0.81], [3.12, 5.86, 0.25], [4.55, 1.95, 6.35], [5.7, 9.12, 5.42], [2.17, 5.36, 3.31], [5.96, 3.52, 3.88], [10.82, 7.0, 4.17], [3.17, 10.15, 6.66], [1.68, 2.52, 2.79], [1.37, 6.67, 8.92]], "Sr": [[9.7, 9.33, 9.3], [7.76, 6.58, 6.6], [7.98, 2.64, 6.23], [3.24, 0.17, 3.52], [2.79, 1.02, 10.32], [7.91, 9.37, 3.26], [6.29, 4.43, 9.8]]}}, "density": {"method": "The volume that VASP's r²SCAN+rVV10 gave after the learned potential's quench.", "known_error": "It was 4% from the measured density (root mean square) in 45 oxide glasses and dense films.", "g_per_cm3": 3.06}, "thermal_conductivity": {"method": "Calculated by the harmonic theory of Allen and Feldman, in r²SCAN+rVV10 without spin, by our plane-wave PAW DFT code. That relaxed the cell's atoms again at its volume, to 0.003 eV/Å, and found its force constants by perturbation theory, at 500 eV and Γ. They were interpolated to 4×4×4 wavevectors, with the long-ranged forces of the Born charges. A mode's diffusivity sums its couplings to the others by the heat flux, and we gave that sum's delta function a Gaussian's standard deviation of 1.5 meV, which is four spacings of the lower half of the modes. The modes have Bose–Einstein statistics, and the structure is frozen at every temperature. Anharmonicity, the long free paths of sound waves, any electrons' heat and a film's interfaces are left out.", "known_error": "It usually reads low, and it failed its check on films. For about 55 bulk oxide glasses at room temperature, it gave a median 0.8 of the measured value, and 0.65 to 1.1 for eight in ten. About a quarter of those were measured as diffusivities, which we multiplied by our own heat capacities. For 19 oxide and nitride films the median was 0.8 too, but that range was 0.5 to 1.6, and it predicted the changes between one laboratory's films no better than assuming none. In–Zn and In–Ga–Zn oxides read 0.45 to 0.75, and no oxide of Hf or Zr could be checked. Other temperatures are nearly unchecked, and the cold values can be much lower still, as Si₃N₄'s was at 100 K.", "at_300_k_w_per_m_k": 0.899, "along_x_y_and_z_at_300_k_w_per_m_k": [0.871, 0.922, 0.903], "by_temperature_w_per_m_k": {"100 K": 0.384, "150 K": 0.577, "200 K": 0.718, "250 K": 0.821, "300 K": 0.899, "400 K": 1.0, "500 K": 1.07, "600 K": 1.11}}, "dielectric_response": {"method": "Perturbation theory in r²SCAN+rVV10 by our DFT code, on a shifted 2×2×2 mesh, with the ions' part from the harmonic modes at Γ. One soft mode can dominate that part in a cell.", "known_error": "These weren't themselves checked against measurements. In 356 oxide cells both constants were a median 2% above those of a method in VASP, whose static constant erred by about 25% against measured oxides. That one was 1.6 to 1.8 times too high for five of nine films with much La or Zr, and only 0.4 to 0.6 of the four highest measured constants, those of Nb₂O₅, SrTa₂O₆, LaLuO₃ and a bismuth borate.", "electronic_dielectric_constant": 3.23, "static_dielectric_constant": 9.33, "mean_born_charges_e": {"Mg": 2.0, "N": -2.23, "O": -1.91, "Si": 3.07, "Sr": 2.52}}, "run_times": ["r²SCAN+rVV10 relaxation, perturbation theory with a field and Allen–Feldman sums in our DFT code (101 atoms): 488 s on 16 vCPUs (AMD EPYC)."]}